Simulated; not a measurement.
{"formula": "Sr2CuZn6Al", "space_group": "R-3m", "property": "plasma frequency and Fermi velocity", "method": {"name": "r²SCAN", "program": "The DFT code and BoltzTraP2 26.3.1", "known_error": "In our tests on 28 metals, its plasma frequencies missed the measured ones by 13% in the median and were mostly too high, most of all in the magnets Fe and FeSn, at 1.7 and 2.6 times the measured."}, "notes": ["BoltzTraP2 interpolated the bands from 781 irreducible k-points. The sums over the Fermi surface are at 300 K, without spin–orbit coupling. The plasma frequency is Drude's, unscreened. All electrons are taken to have one mean free path λ, which isn't calculated. Correlations that make electrons heavier are left out."], "structure": {"cell": {"a": 6.48, "c": 16.946}, "sites": [["Sr", "6c", 0, 0, 0.2017], ["Cu", "3a", 0, 0, 0], ["Zn", "18h", 0.1336, 0.8664, 0.6241], ["Al", "3b", 0, 0, 0.5]], "relaxed_in": "r²SCAN", "starting_structure": "a calculated one from the Alexandria database"}, "values": {"plasma_frequency_eV": 3.52, "rms_fermi_velocity_1e5_m_per_s": 4.58, "resistivity_times_mean_free_path_1e-16_ohm_m2": 19.5, "lowest_plasma_frequency_eV": 3.3, "highest_plasma_frequency_eV": 3.62, "resistivity_times_mean_free_path_along_best_axis_1e-16_ohm_m2": 18.2, "resistivity_times_mean_free_path_along_worst_axis_1e-16_ohm_m2": 22.7}, "ground_state": {"method": "r²SCAN", "program": "dft", "energy_above_hull_meV_per_atom": 78, "magnetic_order": "none"}, "notes_on_the_results": {"notes": ["The plasma frequency is 3.62 eV in the ab plane and 3.30 along c, with a root mean square of 3.52. On their own k-mesh, these sums have 0.46 states per eV and atom at the Fermi level.", "The resistivity times λ is 18.2 × 10⁻¹⁶ Ω m² in the ab plane and 22.7 along c, with a harmonic mean of 19.5."]}, "run_times": {"this_property": ["r²SCAN single point with band energies (10 atoms, 6×6×6 k-mesh, bands at 44 k-points): 27 s on 4 vCPUs (Intel Xeon).", "r²SCAN single point with band energies, 6 runs (10 atoms, 6×6×6 k-mesh): from 13 s (bands at 781 k-points) to 25 s (bands at 320 k-points) on 16 vCPUs, summing to 1.7 min.", "BoltzTraP2, band interpolation and Boltzmann transport, 4 runs (10 atoms, 4 bands): from 3 s (44 irreducible k-points) to 7 s (781 irreducible k-points) on 4 vCPUs (AMD EPYC), summing to 18 s.", "Together these used 30 vCPU-minutes."]}}